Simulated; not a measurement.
{"formula": "Ba5InGa2", "space_group": "I4/mcm", "property": "surface energy and work function", "of": {"face": "(1 0 1)", "terminations": ["In, with Ba at 0.57 Å beneath it as cut", "Ba, with Ga at 0.62 Å beneath it as cut"]}, "method": {"name": "r²SCAN on a slab", "program": "dft", "known_error": "In our r²SCAN tests on four faces of Fe and Ni, work functions were 0.25 to 1.0 eV too low, and Fe's mean surface energy matched measurement; other magnets' are untested."}, "notes": ["The slab was started in the crystal's magnetic order, and no other was tried at the face.", "The surface stress is rough: in our test on one face of a metal, it went from 0.8 to 1.9 N/m with the mesh and the thickness.", "The slab's two sides differ, so its energy and stress are their means, and any pair of numbers is in the order of the terminations.", "The slab is bare and stoichiometric. A learned potential (PET-OMat) chose its cut and starting positions, from which r²SCAN relaxed it, with its middle held. A reconstruction may have been missed, and no other thickness was tried."], "caution": "Some of these results are doubtful; see the notes after them.", "structure": {"cell": {"a": 8.832, "c": 17.444}, "sites": [["Ba", "4c", 0, 0, 0], ["Ba", "16l", 0.1823, 0.6823, 0.1405], ["In", "4a", 0, 0, 0.25], ["Ga", "8h", 0.4008, 0.9008, 0]], "relaxed_in": "r²SCAN", "starting_structure": "a calculated one from the Alexandria database", "slab": {"atoms": 32, "thickness_A": 15.8, "surface_cell": {"a": 8.83, "b": 10.73, "gamma": 114.3}}}, "values": {"mean_surface_energy_J_per_m2": 0.5, "work_function_eV": [2.82, 2.46], "mean_tensile_surface_stress_averaged_over_directions_N_per_m": 0.0, "outer_atoms_move_out_from_slab_middle_A": [{"In": -0.6}, {"Ba": -0.17}]}, "ground_state": {"method": "r²SCAN", "program": "dft", "energy_above_hull_meV_per_atom": 16, "magnetic_order": "ferromagnetic"}, "notes_on_the_results": {"notes": ["The cut breaks 11.6 Ba–Ba (4.06 to 4.57 Å), 9.3 Ba–Ga (3.57 to 3.67 Å) and 5.8 Ba–In (3.76 to 4.36 Å) bonds per nm², for the two new faces together.", "Another cut of this face gives 0.47 J/m², as the mean of its two sides.", "Another cut of this face, which the learned potential puts about as low or lower, wasn't calculated to the end or failed a check.", "The remaining notes are on the crystal's structure and ground state.", "DFT often gives a metal weak moments that the real one lacks, so this one's may not be real."]}, "run_times": {"this_property": ["The learned potential PET-OMat, first guess at the structure, which DFT may not use (16 atoms): 9 s on 4 vCPUs (AMD EPYC).", "The learned potential PET-OMat, screening and relaxations of candidate slabs, 3 runs (at most 96 atoms): from 48 s (1 face) to 5.8 min (13 faces) on 16 vCPUs, summing to 7.7 min.", "r²SCAN relaxation in a fixed cell, 7 runs (spin-polarised, cell with vacuum): from 84 s (32 atoms, 25 k-points, 5 steps) to 20 min (64 atoms, 12 k-points, 10 steps) on 16 vCPUs, summing to 69 min.", "r²SCAN single point, 10 runs (spin-polarised): from 87 s (32 atoms, 49 k-points, cell with vacuum) to 18 min (32 atoms, 42 k-points, cell with vacuum) on 16 vCPUs, summing to 80 min.", "Together these used 42 vCPU-hours.", "These runs were for 6 cuts of its faces together."]}}